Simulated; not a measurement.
{"formula": "Co2Ni", "space_group": "I4/mmm", "property": "magnetic ground state among collinear orders", "method": {"name": "r²SCAN", "program": "dft", "known_error": "On metals of V to Ni other than oxides and halides in our tests, it told rightly whether a magnet has a net moment or is an antiferromagnet in 82 of 96, made strong magnets' net moments 14% too large on average, and gave moments to 13 of 22 that have no magnetic order. Its competing phases and elements may have used any of our builds. Put on one zero, their energies agreed within 0.13 meV per atom in nine of ten, but about one magnetic run in fifty ended in another state."}, "notes": ["The moments are spins alone, and a site's is that within a sphere whose radius is about 0.4 of its atom's shortest bond.", "Moments that are too large can reverse the polarisation's sign, as they do in iron.", "r²SCAN puts the magnetic metals Cr, Fe and Co too low in energy beside many of their compounds, so one that has been made can seem unstable, most of all where that element is among its competing phases.", "In our tests r²SCAN made most magnetic metals' net moments too large, a few by over half. A weak moment can be several times too large, and even a large one may not be real."], "caution": "Some of these results are doubtful; see the notes after them.", "values": {"magnetic_order": "ferromagnetic", "kind_of_order_is_decided_in_this_method": true, "net_moment_μB_per_formula_unit": 4.44, "magnetisation_T": 1.61, "site_moments_μB": {"Co": 1.98, "Ni": 0.77}, "spin_polarisation_at_fermi_level_percent": -64, "list_of_orders": [{"order": "parallel spins", "energy_meV_per_magnetic_atom": 0}, {"order": "spins opposed in none of the Co–Co pairs at 2.47 Å and all at 3.53 Å (no moment on Ni)", "energy_meV_per_magnetic_atom": 64}, {"order": "spins opposed in half of the Co–Co pairs at 2.47 Å, none of the Ni–Ni pairs at 2.47 Å and none of the Co–Co pairs at 3.53 Å", "energy_meV_per_magnetic_atom": 159}]}, "structure": {"cell": {"a": 2.472, "c": 10.506}, "sites": [["Co", "4e", 0, 0, 0.3322], ["Ni", "2a", 0, 0, 0]], "relaxed_in": "r²SCAN", "starting_structure": "a calculated one from the Alexandria database"}, "ground_state": {"method": "r²SCAN", "program": "dft", "energy_above_hull_meV_per_atom": 30}, "notes_on_the_results": {"notes": ["By their coarse meshes of k-points, the list's energies can be several meV off.", "The polarisation is averaged over about 0.1 eV, and is negative since it favours the minority spin.", "Another structure of this formula, one from Alexandria in space group Cmcm, lies 15 meV per atom below the crystal.", "This is the lowest state found from 12 collinear starts. The list's distances and energies, per Co or Ni atom, are from rougher runs with fewer k-points, on the structure relaxed from parallel spins. With the two compared states relaxed and with the full k-points, the best other state lies 64 meV per Co or Ni atom higher. The list leaves out further states, from +180 up."]}}